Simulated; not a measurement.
{"formula": "Y2CSe", "space_group": "P6_3/mmc", "property": "band gap", "method": {"name": "HSE06, without phonons or spin–orbit coupling, but for the values that name the coupling", "program": "dft", "known_error": "In our tests on 27 semiconductors to which it gave under 1 eV, HSE06 missed the measured gap by 0.2 eV on average."}, "notes": ["In our tests on 16 gaps under 4 eV, HSE06 with the coupling was 0.2 eV narrower than measured on average, and it can be 1 eV narrower in an ionic crystal."], "values": {"band_gap_eV": 0.51, "gap_type": "indirect", "valence_top_at": "Γ", "conduction_bottom_at": "M", "least_direct_gap_eV": 1.01, "least_direct_gap_at": "M", "band_gap_with_spin_orbit_eV": 0.43}, "structure": {"cell": {"a": 3.766, "c": 13.25}, "sites": [["Y", "4f", "1/3", "2/3", 0.6003], ["C", "2a", 0, 0, 0], ["Se", "2c", "1/3", "2/3", 0.25]], "relaxed_in": "r²SCAN", "starting_structure": "a calculated one from the Open Quantum Materials Database"}, "ground_state": {"method": "r²SCAN", "program": "dft", "energy_above_hull_meV_per_atom": 12, "band_gap_eV": 0.22, "magnetic_order": "none"}, "notes_on_the_results": {"notes": ["The gap with spin–orbit coupling is HSE06's, less the 0.08 eV that the coupling takes from the gap in r²SCAN on this structure.", "The remaining notes are on the crystal's structure and ground state.", "The crystal lies 12 meV per atom above another structure of this formula, one from Alexandria in space group R-3m."]}, "run_times": {"this_property": ["HSE06 single point with band energies (8 atoms, 98 k-points, bands at 2 k-points): 26 s on 16 vCPUs (AMD EPYC).", "r²SCAN+SOC single point with band energies (8 atoms, 98 k-points, with a search for the band edges over many further k-points): 9 s on 16 vCPUs (AMD EPYC).", "Together these used 9.3 vCPU-minutes.", "Of these, the runs added for a study of the band edges with spin–orbit coupling (methods run: r²SCAN+SOC) used 2.4 vCPU-minutes.", "A calculation may also rest on runs that weren't added for it."]}}